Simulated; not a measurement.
{"material": "amorphous SiO₂/largely crystalline HfO₂ with an oxide layer of 75% Gd and 25% Sr", "family": "dipole layers between amorphous silica and largely crystalline hafnia", "design": {"dopant": "Sr", "codopant": "Gd", "share": 75}, "added_cations_1e14_per_cm2": {"Gd": 5.44, "Sr": 1.81}, "method": "Learned potentials made this structure. NEP89 quenched the two films, and PET-MAD relaxed them, and then, with every mass set to 25 u, melted the middle of the stack at 5000 K, held it at 3200 K for 4.5 ps, cooled it to 1400 K in 9 ps and then to 100 K, and relaxed it. r²SCAN in VASP at 420 eV (PAW, Γ point, dipole correction) then relaxed it for up to 12 steps, towards 0.12 eV/Å. Atoms tagged 0 stayed where the potentials put them, and those tagged 2 moved as one body. A threshold shift is the vacuum step of a blank, which is the same stack with a layer of HfO₂, less this stack's. The learned potential is poor for open 4f shells, so it melted Y in place of Gd, and only the DFT relaxation tells the two apart. There Gd is trivalent, with its 4f electrons held in the core, so their levels are left out of the gap. Our DFT code has no PAW file of Eu, Gd or Yb with 4f in the core, so VASP calculated these cells. The undoped ones are our DFT code's.", "check_against_measurements": "This method missed its check: for six elements, differences between mean shifts were 0.32 V off, where 0.25 was allowed and predicting no change gives 0.44. That supports a large change's direction, and not its size. The other quantities are unchecked. Measured with Gd alone, in other stacks: about −0.35 V from a cap of unknown dose, though +0.11 V without the gate's silicon overlayer (Caraveo-Frescas et al., Applied Physics Letters, 2012). Measured with Sr alone, in other stacks: the most negative of five caps of unknown dose (Kirsch et al., Applied Physics Letters, 2008), whose shifts were 0.25 to 0.6 V in size (Sivasubramani et al., VLSI Symposium 2007).", "limits": "There is no silicon channel, gate metal or fixed charge, and the layer was put at the interface by hand. The potentials have no explicit long-range electrostatics. PET-MAD's energies favour large dipoles more than r²SCAN's do, so it probably exaggerates differences between layers. The slab's free faces can set its gap. The melt's height is fixed by an assumed volume for each oxide, which the added thickness mostly repeats.", "note": "This is one small glass. Its step scatters from glass to glass by 0.6 to 1.2 V, depending on the layer, so only the mean of many is a prediction. A state's shares are of its weight inside VASP's PAW spheres, and another division would give other shares.", "zero_of_the_shifts": "The blank only adds HfO₂ to HfO₂, which should shift nothing, yet its vacuum step lies 0.26 ± 0.05 V from that of the stack with no layer, for an unknown cause. So the zero of these shifts is unsure by about that much, and those from the blank were mostly more negative than the measured ones.", "threshold_shift_of_all_cells_V": {"mean": -0.618, "standard_error": 0.074, "cells": 128, "mean_from_the_stack_with_no_layer": -0.353}, "r2SCAN": {"vacuum_step_hafnia_less_silica_eV": 0.623, "slab_gap_eV": 3.617, "highest_filled_state_shares": {"Si": 0.0, "O": 0.95, "Hf": 0.05, "Gd": 0.0, "Sr": 0.0}, "lowest_empty_state_shares": {"Si": 0.37, "O": 0.49, "Hf": 0.03, "Gd": 0.1, "Sr": 0.02}, "threshold_shift_V": -2.151, "largest_force_left_eV_per_angstrom": 0.119, "dopants": {"Gd": {"effective_coordination_number": 5.31, "oxygen_bond_angstrom": 2.27, "share_of_its_oxygens_on_Si": 0.3, "share_of_its_oxygens_on_Hf": 0.74}, "Sr": {"effective_coordination_number": 4.79, "oxygen_bond_angstrom": 2.54, "share_of_its_oxygens_on_Si": 0.73, "share_of_its_oxygens_on_Hf": 0.45}}, "Si_O_Si_bridges": 42, "oxygens_on_one_Si": 12, "O_O_bonds": 0}, "structure_from_the_learned_potentials": {"cell_angstrom": [10.5, 10.5, 29.0], "elements": "Si O O O O O O O O O Si O Si O O Si Si Si O O O O Si O O O O O Si O O Si O O O Si Si O O O O O O O O Si O Si O O Si Si Si O Si Si Si Si O O Si O O Si O O O Si O O Si O O O Hf Hf Hf O O Hf Hf O O O O Hf O O O Hf O O Hf O O O Hf O O Hf Hf Hf O Hf O O O O Hf O Hf O O O Hf Hf O O O O Hf O Hf O Hf O O O O Hf O O O O O O O Hf O O O O Hf Hf Gd O O O O Gd Sr Gd Gd O Gd O O O Sr O O O Gd", "tags": "1011111110001011000010010010010011111100010010001011111110001100110001112112111111112222111212121212212112212222211121222121221212221121112112221111111111111111111", "positions_angstrom": [[6.086, 4.085, 11.807], [1.604, 3.578, 8.482], [8.865, 1.546, 9.704], [5.091, 3.213, 12.805], [6.946, 5.122, 12.61], [7.888, 9.606, 9.554], [7.613, 0.538, 11.735], [5.253, 4.847, 10.559], [5.318, 10.301, 10.556], [5.848, 6.997, 8.845], [1.526, 3.075, 6.949], [8.261, 9.441, 5.218], [8.279, 1.997, 11.187], [1.726, 1.472, 6.884], [9.755, 7.482, 11.653], [0.346, 8.746, 11.641], [8.939, 3.014, 5.864], [4.393, 4.19, 6.891], [9.164, 0.213, 7.341], [5.529, 4.785, 5.833], [3.519, 1.741, 9.591], [5.599, 0.946, 6.046], [9.341, 0.075, 5.723], [10.419, 9.848, 12.703], [7.541, 5.536, 7.402], [2.897, 3.779, 6.285], [0.571, 4.048, 13.41], [0.413, 10.182, 5.461], [8.28, 0.438, 8.661], [1.827, 8.044, 11.779], [4.138, 5.215, 8.124], [7.196, 8.347, 5.85], [0.864, 6.655, 9.751], [6.882, 8.7, 11.908], [1.053, 1.087, 9.335], [0.895, 4.289, 11.858], [1.371, 10.003, 9.238], [7.026, 2.991, 10.987], [1.435, 9.415, 7.701], [3.192, 10.084, 5.813], [8.231, 4.339, 5.161], [9.351, 2.403, 12.27], [5.116, 2.912, 7.587], [6.744, 0.899, 8.376], [8.568, 6.619, 9.463], [7.1, 5.345, 5.843], [7.702, 2.66, 6.888], [7.386, 6.855, 8.346], [2.823, 9.787, 9.957], [7.171, 6.848, 5.162], [1.969, 2.393, 9.626], [4.747, 5.913, 9.459], [4.699, 2.247, 14.079], [10.017, 4.949, 11.134], [4.1, 0.188, 9.506], [9.867, 6.406, 10.385], [6.907, 9.853, 10.809], [1.708, 10.411, 6.445], [7.702, 8.119, 7.379], [9.097, 1.572, 5.072], [8.376, 7.656, 15.977], [2.054, 5.434, 11.748], [4.488, 10.1, 8.042], [6.295, 1.896, 7.185], [0.234, 9.292, 10.105], [4.13, 0.795, 13.525], [5.653, 8.899, 5.868], [4.717, 10.113, 6.433], [10.487, 3.394, 6.375], [8.909, 7.952, 14.422], [2.136, 6.742, 10.816], [3.579, 6.851, 10.12], [4.644, 5.976, 23.928], [3.941, 8.379, 14.554], [8.378, 9.623, 13.446], [6.082, 9.479, 22.401], [10.351, 5.907, 18.324], [1.27, 0.708, 18.066], [3.557, 9.459, 20.046], [7.862, 0.785, 19.799], [2.39, 7.75, 19.687], [6.434, 0.821, 18.345], [3.496, 5.976, 19.852], [8.9, 0.619, 14.637], [2.202, 5.978, 23.876], [0.832, 2.478, 22.396], [9.894, 9.478, 23.927], [4.968, 0.729, 22.11], [1.005, 5.903, 20.214], [5.099, 2.431, 18.813], [1.075, 9.513, 20.209], [10.216, 7.728, 22.113], [5.064, 9.514, 18.677], [4.969, 7.727, 22.114], [1.306, 4.473, 18.004], [10.218, 4.229, 22.112], [10.417, 2.457, 18.107], [2.202, 2.478, 23.869], [8.509, 9.038, 16.805], [8.748, 4.227, 23.505], [6.085, 2.478, 22.406], [7.84, 4.196, 19.758], [9.894, 5.978, 23.927], [7.556, 7.751, 19.875], [6.325, 9.524, 20.311], [4.968, 4.227, 22.113], [2.244, 0.726, 21.914], [9.252, 4.142, 18.212], [0.833, 5.979, 22.401], [2.202, 9.482, 23.874], [3.496, 4.226, 23.502], [7.453, 2.481, 23.883], [7.496, 4.224, 21.92], [8.917, 2.455, 20.018], [2.431, 4.212, 19.781], [4.965, 7.727, 16.059], [7.496, 0.733, 21.921], [1.092, 2.52, 20.002], [7.495, 7.728, 21.92], [4.643, 9.477, 23.925], [3.496, 0.726, 23.499], [9.042, 0.987, 17.912], [6.082, 5.977, 22.403], [6.416, 5.935, 20.309], [3.497, 7.726, 23.503], [7.452, 9.481, 23.874], [3.907, 0.795, 18.291], [2.246, 4.23, 21.915], [6.858, 7.099, 15.741], [8.747, 7.727, 23.503], [9.896, 2.476, 23.925], [10.216, 0.727, 22.109], [8.786, 9.409, 19.742], [8.837, 6.214, 19.605], [4.643, 2.475, 23.928], [3.636, 2.485, 20.209], [3.779, 7.991, 17.981], [2.413, 0.719, 19.78], [7.453, 5.979, 23.876], [6.629, 9.751, 14.328], [0.972, 7.656, 18.199], [2.245, 7.728, 21.919], [0.833, 9.478, 22.4], [8.748, 0.727, 23.504], [10.288, 9.565, 18.212], [5.307, 9.68, 16.636], [3.771, 3.845, 18.086], [6.288, 7.766, 18.345], [5.812, 1.936, 15.225], [7.187, 0.468, 16.176], [3.284, 0.375, 15.99], [5.098, 5.806, 18.446], [0.018, 1.951, 14.069], [4.154, 5.897, 16.323], [4.943, 9.418, 13.043], [3.373, 2.773, 14.92], [1.538, 3.011, 11.056], [6.401, 2.443, 20.349], [8.9, 5.63, 13.557], [9.382, 6.532, 16.601], [0.464, 2.599, 16.12], [6.417, 4.007, 18.357], [2.69, 4.305, 16.222]]}, "structure_after_r2SCAN": {"cell_angstrom": [10.5, 10.5, 29.0], "elements": "Si O O O O O O O O O Si O Si O O Si Si Si O O O O Si O O O O O Si O O Si O O O Si Si O O O O O O O O Si O Si O O Si Si Si O Si Si Si Si O O Si O O Si O O O Si O O Si O O O Hf Hf Hf O O Hf Hf O O O O Hf O O O Hf O O Hf O O O Hf O O Hf Hf Hf O Hf O O O O Hf O Hf O O O Hf Hf O O O O Hf O Hf O Hf O O O O Hf O O O O O O O Hf O O O O Hf Hf Gd O O O O Gd Sr Gd Gd O Gd O O O Sr O O O Gd", "tags": "1011111110001011000010010010010011111100010010001011111110001100110001112112111111112222111212121212212112212222211121222121221212221121112112221111111111111111111", "positions_angstrom": [[5.694, 3.766, 11.751], [1.604, 3.578, 8.482], [8.787, 1.536, 9.758], [4.491, 2.896, 12.485], [6.559, 4.613, 12.742], [7.889, 9.558, 9.446], [7.561, 0.302, 11.658], [5.139, 4.773, 10.516], [5.291, 10.284, 10.453], [5.848, 6.997, 8.845], [1.526, 3.075, 6.949], [8.261, 9.441, 5.218], [8.0, 1.859, 11.189], [1.726, 1.472, 6.884], [9.681, 7.533, 11.614], [0.326, 8.718, 11.641], [8.939, 3.014, 5.864], [4.393, 4.19, 6.891], [9.164, 0.213, 7.341], [5.529, 4.785, 5.833], [3.457, 1.751, 9.57], [5.599, 0.946, 6.046], [9.341, 0.075, 5.723], [10.403, 9.732, 12.785], [7.541, 5.536, 7.402], [2.897, 3.779, 6.285], [0.528, 3.886, 13.445], [0.413, 10.182, 5.461], [8.28, 0.438, 8.661], [1.805, 8.004, 11.717], [4.138, 5.215, 8.124], [7.196, 8.347, 5.85], [0.792, 6.577, 9.774], [6.732, 8.403, 11.526], [1.001, 1.082, 9.304], [0.836, 4.243, 11.918], [1.343, 10.001, 9.238], [6.636, 2.668, 10.913], [1.435, 9.415, 7.701], [3.192, 10.084, 5.813], [8.231, 4.339, 5.161], [8.917, 2.446, 12.346], [5.116, 2.912, 7.587], [6.744, 0.899, 8.376], [8.532, 6.562, 9.477], [7.1, 5.345, 5.843], [7.702, 2.66, 6.888], [7.386, 6.855, 8.346], [2.8, 9.787, 9.944], [7.171, 6.848, 5.162], [1.907, 2.389, 9.632], [4.733, 5.903, 9.458], [4.07, 1.788, 13.655], [9.95, 4.932, 11.238], [4.057, 0.214, 9.484], [9.794, 6.365, 10.453], [6.824, 9.716, 10.649], [1.708, 10.411, 6.445], [7.702, 8.119, 7.379], [9.097, 1.572, 5.072], [7.607, 7.096, 15.545], [2.015, 5.368, 11.754], [4.488, 10.1, 8.042], [6.295, 1.896, 7.185], [0.212, 9.313, 10.123], [3.721, 0.332, 12.963], [5.653, 8.899, 5.868], [4.717, 10.113, 6.433], [10.487, 3.394, 6.375], [8.331, 7.342, 14.062], [2.081, 6.665, 10.804], [3.55, 6.832, 10.14], [3.791, 5.473, 23.394], [3.342, 7.998, 14.07], [8.036, 9.098, 13.214], [5.23, 8.976, 21.868], [9.551, 5.384, 17.923], [0.43, 0.267, 17.593], [2.736, 8.965, 19.509], [7.026, 0.292, 19.32], [1.575, 7.272, 19.176], [5.603, 0.306, 17.876], [2.642, 5.497, 19.295], [8.495, 0.097, 14.407], [1.349, 5.475, 23.343], [-0.021, 1.975, 21.862], [9.042, 8.975, 23.394], [4.115, 0.226, 21.576], [0.165, 5.388, 19.727], [4.267, 1.916, 18.282], [0.26, 9.007, 19.687], [9.364, 7.225, 21.58], [4.251, 9.038, 18.145], [4.116, 7.224, 21.581], [0.489, 3.962, 17.563], [9.365, 3.726, 21.578], [9.586, 1.984, 17.75], [1.349, 1.976, 23.336], [7.733, 8.473, 16.368], [7.896, 3.724, 22.971], [5.233, 1.975, 21.872], [6.99, 3.704, 19.263], [9.042, 5.474, 23.394], [6.699, 7.256, 19.357], [5.469, 8.999, 19.788], [4.115, 3.724, 21.58], [1.391, 0.223, 21.38], [8.427, 3.651, 17.762], [-0.02, 5.476, 21.868], [1.349, 8.979, 23.341], [2.643, 3.723, 22.968], [6.6, 1.978, 23.35], [6.643, 3.72, 21.387], [8.094, 1.962, 19.524], [1.628, 3.71, 19.281], [4.211, 7.217, 15.61], [6.643, 0.23, 21.387], [0.262, 2.033, 19.539], [6.642, 7.225, 21.386], [3.79, 8.974, 23.392], [2.643, 0.223, 22.966], [8.214, 0.51, 17.46], [5.23, 5.474, 21.87], [5.577, 5.427, 19.778], [2.644, 7.223, 22.969], [6.6, 8.978, 23.341], [3.076, 0.284, 17.739], [1.393, 3.726, 21.382], [6.085, 6.612, 15.257], [7.894, 7.224, 22.97], [9.044, 1.974, 23.391], [9.364, 0.224, 21.576], [7.925, 8.913, 19.241], [7.986, 5.734, 19.113], [3.791, 1.972, 23.394], [2.808, 1.966, 19.675], [2.932, 7.577, 17.393], [1.607, 0.216, 19.265], [6.6, 5.476, 23.343], [6.224, 9.299, 13.868], [0.156, 7.116, 17.708], [1.392, 7.224, 21.386], [-0.02, 8.975, 21.866], [7.896, 0.224, 22.97], [9.488, 9.065, 17.73], [4.612, 9.194, 16.113], [2.959, 3.34, 17.578], [5.435, 7.27, 17.806], [5.165, 1.546, 14.82], [6.534, 0.024, 15.764], [2.586, -0.3, 15.387], [4.276, 5.257, 17.897], [-0.324, 1.411, 13.811], [3.326, 5.411, 15.758], [4.516, 8.906, 12.554], [2.612, 2.102, 14.422], [1.399, 2.971, 11.047], [5.565, 1.949, 19.824], [8.532, 4.722, 13.824], [8.55, 5.908, 16.163], [-0.324, 2.28, 15.744], [5.615, 3.464, 17.833], [1.819, 3.783, 15.649]]}, "run_times": ["melt and quench of 2 cells with the learned potential PET-MAD, 64 runs (163 atoms): 2,127 to 6,183 s each on 4 vCPUs (AMD EPYC, Intel Xeon).", "r²SCAN relaxation in VASP, 128 runs (163 atoms): 764 to 6,133 s each on 16 vCPUs (AMD EPYC, Intel Xeon).", "HSE06 single point in VASP, 4 runs (163 atoms): 1,410 to 1,821 s each on 16 vCPUs (AMD EPYC, Intel Xeon)."]}